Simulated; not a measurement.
{"material": "amorphous Ta₅₂Ti₂₈Nb₂₀ oxide", "family": "optical oxide films and glasses", "design": {"base": "Ta", "second": "Ti", "second_percent": 28, "third": "Nb", "third_percent": 20, "fourth": null, "fourth_percent": 0}, "nominal_atomic_percent": {"Nb": 5.95, "O": 70.24, "Ta": 15.48, "Ti": 8.33}, "method": "One cell of this glass, which learned potentials quenched from the melt and DFT then relaxed. One cell's values scatter about the glass's. Springs kept the hot anions from pairing. So fast a quench leaves more disorder than a real glass has, and the composition may really crystallise or unmix. VASP then calculated the cells in r²SCAN+rVV10 at one k-point, without spin. A cell counts as relaxed if no force is over 0.15 eV/Å. A learned potential proposes how the ions follow a strain or a field, and directions in which it slides are pinned. That can leave one cell's modulus a fifth too high. The moduli are Voigt's averages, an upper bound. Neighbours are counted within 1.32 times the cation's usual distance to its three nearest anions, and their means are over the cations. The mean bond length averages each kind of bond's median. The formation energy is from the elements' crystals and molecules, whose runs had their own cutoff and k-meshes, with no correction. The electrons' responses are plain r²SCAN's. The spectrum is of independent electrons on a finer mesh, with the empty bands raised by HSE06's shift. Tauc's line is fitted where α is 30,000 to 200,000 per cm, and no gap is given where it ends well below the cells' lowest transitions. The index is at 633 nm, from ε∞ in a finite field, with that spectrum's dispersion.", "check_against_measurements": {"summary": "Against measurements on dense films and bulk glasses of oxides and oxynitrides, this method's mean error, and its root-mean-square error in a change, were: density 1% low and 5% (45 cases); Young's modulus 18% low and 21% (29 cases); index 1% high and 3% (34 cases); dielectric constant κ 3% low and 37% (76 cases); Tauc gap 13% low and 23% (31 cases, and 1 with no value). Over amorphous materials of all sorts, they were 1% high and 2% for 50 bond lengths, and 1% high and 13% for 53 coordination numbers. No formation energy or thermal conductivity was compared.", "properties": {"density": {"bar": "met", "least_change_taken_as_resolved": "12%"}, "Young's modulus": {"bar": "missed, with an error in a change of 21% (23% among films), against a bar of 11% and 64% for predicting no change", "least_change_taken_as_resolved": "26%"}, "refractive index": {"bar": "missed, with an error in a change of 4.1% among films, against a bar of 3.5% and 19% for predicting no change", "least_change_taken_as_resolved": "7%"}, "dielectric constant κ": {"bar": "missed, with an error in a change of 37% (45% among films), against a bar of 15% and 90% for predicting no change", "least_change_taken_as_resolved": "57%"}, "Tauc gap": {"bar": "missed, with an error in a change of 23%, against a bar of 9% and 39% for predicting no change", "least_change_taken_as_resolved": "26%"}, "mean bond length": {"bar": "missed, with an error in a change of 2.7% among films, against a bar of 2% and 22% for predicting no change", "least_change_taken_as_resolved": "4%"}, "mean coordination number": {"bar": "missed, with an error in a change of 13% (15% among films), against a bar of 10% and 69% for predicting no change", "least_change_taken_as_resolved": "17%"}}}, "atoms_in_the_cell": {"Nb": 6, "O": 73, "Ta": 16, "Ti": 9}, "density_g_per_cm3": 5.7, "youngs_modulus_gpa": 70.658, "mean_coordination": 5.323, "mean_bond_length_angstrom": 1.925, "formation_energy_ev_per_atom": -3.038, "static_dielectric_constant": 20.45, "refractive_index": 2.133, "tauc_gap_ev": 4.427, "bulk_modulus_gpa": 56.152, "shear_modulus_gpa": 27.381, "electronic_dielectric_constant": 4.335, "hse06_gap_between_levels_at_gamma_ev": 4.453, "failures": [], "structure_from_the_learned_potential": {"cubic_cell_side_angstrom": 11.385, "positions_angstrom": {"Nb": [[0.134, 1.76, 4.576], [6.68, 8.052, 7.281], [0.728, 7.698, 9.511], [1.953, 4.493, 9.77], [1.758, 8.526, 1.013], [2.828, 0.062, 5.63]], "O": [[9.744, 9.522, 10.712], [4.488, 3.902, 2.422], [8.298, 8.05, 8.688], [2.095, 9.76, 5.905], [4.929, 4.127, 7.618], [7.995, 4.084, 5.112], [2.483, 4.632, 5.454], [0.539, 3.496, 4.197], [4.354, 8.134, 10.505], [11.118, 8.854, 8.239], [2.065, 10.251, 1.593], [0.257, 7.965, 1.801], [5.527, 10.076, 3.244], [5.968, 10.562, 9.261], [5.337, 1.474, 7.834], [5.598, 2.564, 11.271], [8.919, 7.899, 1.376], [4.711, 11.357, 5.526], [4.871, 1.217, 2.25], [10.061, 8.672, 3.681], [8.069, 10.868, 3.261], [7.453, 6.036, 7.036], [2.501, 0.953, 7.129], [6.619, 4.307, 9.501], [6.576, 7.998, 5.322], [3.797, 10.694, 11.114], [6.896, 8.603, 11.125], [8.8, 3.513, 11.314], [6.346, 10.96, 0.777], [5.988, 7.227, 2.645], [4.909, 8.674, 7.42], [1.18, 5.943, 8.788], [7.196, 1.729, 9.496], [1.245, 6.944, 5.868], [6.03, 6.932, 8.812], [2.463, 8.149, 8.249], [5.255, 5.455, 4.475], [8.189, 6.212, 10.76], [0.298, 4.309, 10.719], [2.626, 1.746, 0.788], [1.246, 9.294, 10.639], [8.939, 10.899, 8.685], [10.595, 6.971, 10.323], [3.296, 7.481, 1.62], [9.621, 2.145, 3.952], [9.23, 7.71, 6.297], [11.054, 0.057, 3.612], [0.176, 6.082, 3.588], [3.643, 5.816, 9.565], [0.138, 0.258, 0.253], [7.369, 4.385, 2.568], [8.734, 0.773, 11.298], [3.555, 3.162, 9.661], [0.081, 1.561, 6.364], [10.826, 1.097, 9.077], [1.907, 0.67, 9.607], [2.863, 4.64, 0.266], [1.849, 6.982, 11.015], [10.499, 5.127, 6.025], [6.677, 1.615, 4.244], [8.804, 6.357, 3.898], [1.298, 3.266, 8.476], [4.657, 2.843, 5.451], [7.506, 1.888, 1.883], [9.737, 10.384, 5.994], [1.971, 1.05, 4.319], [7.373, 9.809, 7.125], [3.903, 6.447, 6.835], [3.708, 8.09, 4.629], [7.456, 1.078, 6.601], [5.412, 5.7, 0.731], [10.073, 5.551, 1.291], [9.298, 4.911, 8.954]], "Ta": [[4.249, 4.687, 5.913], [8.812, 5.783, 5.668], [7.248, 0.281, 8.253], [5.296, 2.973, 9.093], [10.11, 11.335, 10.451], [9.437, 9.157, 7.475], [5.474, 9.856, 10.875], [9.639, 10.371, 4.111], [5.406, 8.382, 3.945], [7.951, 2.826, 3.656], [5.762, 5.269, 2.588], [9.91, 5.014, 10.824], [10.096, 6.974, 2.562], [2.664, 7.923, 6.32], [3.733, 6.299, 0.134], [2.069, 0.154, 0.019]], "Ti": [[4.264, 2.506, 1.216], [4.243, 7.386, 8.763], [6.427, 0.198, 2.475], [5.69, 1.453, 5.91], [7.59, 2.22, 0.022], [0.689, 5.218, 5.008], [8.594, 8.074, 11.003], [0.981, 1.526, 8.237], [7.646, 5.685, 9.034]]}}, "structure_relaxed_by_dft": {"cubic_cell_side_angstrom": 11.374, "positions_angstrom": {"Nb": [[0.18, 1.763, 4.524], [6.652, 8.02, 7.24], [0.72, 7.732, 9.527], [1.951, 4.484, 9.775], [1.749, 8.624, 1.059], [2.857, 0.052, 5.564]], "O": [[9.787, 9.499, 10.745], [4.465, 3.857, 2.415], [8.264, 8.012, 8.672], [2.082, 9.758, 5.863], [4.909, 4.089, 7.608], [7.996, 4.07, 5.119], [2.458, 4.584, 5.459], [0.52, 3.517, 4.122], [4.369, 8.123, 10.493], [11.093, 8.881, 8.258], [1.958, 10.344, 1.674], [0.222, 8.0, 1.762], [5.536, 10.021, 3.177], [5.857, 10.569, 9.251], [5.337, 1.464, 7.819], [5.608, 2.521, 11.278], [8.888, 7.905, 1.411], [4.74, 11.304, 5.48], [4.864, 1.156, 2.306], [10.064, 8.643, 3.726], [8.074, 10.838, 3.261], [7.418, 6.029, 7.014], [2.577, 0.925, 7.093], [6.598, 4.317, 9.494], [6.582, 7.99, 5.28], [3.778, 10.619, 11.248], [6.914, 8.629, 11.095], [8.771, 3.516, 11.289], [6.383, 11.02, 0.734], [6.002, 7.171, 2.616], [4.855, 8.63, 7.352], [1.156, 5.982, 8.837], [7.171, 1.715, 9.498], [1.24, 6.929, 5.858], [5.995, 6.931, 8.767], [2.443, 8.169, 8.25], [5.242, 5.425, 4.469], [8.157, 6.208, 10.767], [0.259, 4.278, 10.673], [2.636, 1.782, 0.785], [1.24, 9.401, 10.662], [8.874, 10.862, 8.726], [10.563, 6.983, 10.336], [3.311, 7.57, 1.64], [9.617, 2.09, 3.963], [9.22, 7.693, 6.307], [11.089, 0.019, 3.642], [0.228, 6.11, 3.548], [3.611, 5.828, 9.57], [0.148, 0.373, 0.231], [7.372, 4.351, 2.546], [8.781, 0.786, 11.25], [3.572, 3.189, 9.719], [0.161, 1.58, 6.31], [10.914, 0.931, 8.959], [2.009, 0.702, 9.594], [2.734, 4.734, 0.27], [1.856, 7.116, 11.025], [10.505, 5.114, 6.011], [6.673, 1.586, 4.222], [8.787, 6.342, 3.888], [1.339, 3.25, 8.458], [4.635, 2.809, 5.432], [7.524, 1.858, 1.889], [9.674, 10.382, 6.016], [2.03, 1.093, 4.272], [7.318, 9.788, 7.15], [3.846, 6.403, 6.846], [3.703, 8.048, 4.628], [7.447, 1.054, 6.59], [5.347, 5.662, 0.724], [10.056, 5.543, 1.3], [9.274, 4.933, 8.932]], "Ta": [[4.227, 4.664, 5.913], [8.815, 5.786, 5.664], [7.184, 0.265, 8.244], [5.306, 2.958, 9.112], [10.141, 11.301, 10.408], [9.402, 9.159, 7.498], [5.475, 9.856, 10.894], [9.643, 10.355, 4.131], [5.392, 8.335, 3.899], [7.961, 2.808, 3.665], [5.755, 5.22, 2.573], [9.886, 5.018, 10.819], [10.106, 6.97, 2.574], [2.654, 7.924, 6.305], [3.694, 6.354, 0.152], [2.064, 0.177, 0.022]], "Ti": [[4.291, 2.434, 1.252], [4.206, 7.389, 8.753], [6.454, 0.179, 2.477], [5.689, 1.438, 5.883], [7.595, 2.189, 0.034], [0.691, 5.204, 4.975], [8.617, 8.063, 11.03], [1.073, 1.496, 8.186], [7.632, 5.706, 9.03]]}}, "run_times": ["melt and quench on the learned potential PET-MAD-S 1.6 (with VASP's single points, to correct its pressure), 6 runs (101 to 104 atoms): 5,406 to 9,394 s each on 4 vCPUs (AMD EPYC, Intel Xeon).", "r²SCAN+rVV10 relaxation in VASP, 6 runs (101 to 104 atoms): 590 to 2,038 s each on 16 vCPUs (AMD EPYC).", "r²SCAN response to a field in VASP, 4 runs (101 to 104 atoms): 1,660 to 4,119 s each on 16 vCPUs (AMD EPYC, Intel Xeon).", "r²SCAN+rVV10 force constants in VASP, 4 runs (101 to 104 atoms): 730 to 1,019 s each on 16 vCPUs (AMD EPYC, Intel Xeon).", "r²SCAN+rVV10 elastic constants in VASP, 6 runs (101 to 104 atoms): 1,093 to 1,898 s each on 16 vCPUs (AMD EPYC, Intel Xeon).", "HSE06 levels in VASP, 4 runs (101 to 104 atoms): 360 to 467 s each on 16 vCPUs (AMD EPYC, Intel Xeon).", "r²SCAN optical spectrum in VASP, 4 runs (101 to 104 atoms): 734 to 1,361 s each on 16 vCPUs (AMD EPYC, Intel Xeon).", "r²SCAN response to a field in VASP (again, by damped steps, as the Born charges had missed their sum rule) (101 atoms): 5,111 s on 16 vCPUs (AMD EPYC)."]}